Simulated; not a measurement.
{"formula": "Ba6MgIn", "space_group": "I4/mmm", "property": "magnetic ground state among collinear orders", "method": {"name": "r²SCAN", "program": "dft", "known_error": "On metals with no moment on V to Ni or in an f shell in our tests, it told rightly whether a magnet has a net moment or is an antiferromagnet in 4 of 7, gave moments to 7 of 18 that have no magnetic order, and made weak magnets' moments several times too large. Its competing phases and elements may have used any of our builds. Put on one zero, their energies agreed within 0.13 meV per atom in nine of ten, but about one magnetic run in fifty ended in another state."}, "notes": ["The moments are spins alone, and a site's is that within a sphere whose radius is about 0.4 of its atom's shortest bond."], "caution": "Some of these results are doubtful; see the notes after them.", "values": {"magnetic_order": "antiferromagnetic", "kind_of_order_is_decided_in_this_method": true, "net_moment_μB_per_formula_unit": 0.0, "site_moments_μB": {"Mg": [0.04, -0.04], "In": [0.29, -0.29]}}, "structure": {"cell": {"a": 6.052, "c": 23.531}, "sites": [["Ba", "4e", 0, 0, 0.2497], ["Ba", "8g", 0, 0.5, 0.0906], ["Mg", "2a", 0, 0, 0], ["In", "2b", 0, 0, 0.5]], "relaxed_in": "r²SCAN", "starting_structure": "a calculated one from the Alexandria database"}, "ground_state": {"method": "r²SCAN", "program": "dft", "energy_above_hull_meV_per_atom": 15}, "notes_on_the_results": {"notes": ["By their coarse meshes of k-points, the list's energies can be several meV off.", "Spins are parallel out to 12.10 Å, and opposed in all of the In–In pairs at 12.52 Å and in none at 13.53 Å. The spins form alternating (001) layers, 11.8 Å apart. DFT often gives a metal weak moments that the real one lacks, so this one's may not be real.", "This is the lowest state found from eight collinear starts. The list's distances and energies, per In, are from rougher runs with fewer k-points, on one structure close to the final one. With the two compared states relaxed and with the full k-points, this state lies 126 meV per In below parallel spins."]}}